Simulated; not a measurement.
{"formula": "Bi2MgO4", "space_group": "C2/m", "property": "electronic permittivity and Born charges", "method": {"name": "HSE06 perturbation theory, with the ions held, on the structure from r²SCAN", "program": "dft", "known_error": "In our tests of HSE06 on 19 crystals without moments, the electronic permittivity was typically 2% from the measured one, and at worst 35% too low."}, "notes": ["The indices and the reflectance, at normal incidence, hold well below the gap and above the vibrations, and the polarisability is by Clausius and Mossotti's relation. A single permittivity is a mean over directions, and the single index and the reflectance follow from the mean electronic permittivity. The principal indices are listed lowest first, and the birefringence is their spread.", "Tensors have x along a and y in the plane of a and b, and a Born tensor is that of the atom at its site's listed position, with a row for each direction of the field. An element's sites are numbered in the structure's order.", "The structure's stability wasn't tested in HSE06.", "The values leave out spin–orbit coupling."], "caution": "The crystal's structure or ground state is in some doubt; see the notes after the results.", "values": {"electronic_permittivity": 4.65, "refractive_index": 2.16, "principal_refractive_indices": [1.951, 2.228, 2.274], "birefringence": 0.323, "reflectance_below_the_gap": 0.134, "electronic_polarisability_Å3_per_formula_unit": 13.8, "electronic_permittivity_tensor": [[4.01, 0, -0.44], [0, 5.17, 0], [-0.44, 0, 4.76]], "born_charges_e": [{"site": "Bi", "mean": 3.82, "tensor": [[2.55, 0, -1.03], [0, 4.74, 0], [-0.99, 0, 4.17]]}, {"site": "Mg", "mean": 2.17, "tensor": [[2.89, 0, 0.37], [0, 2.15, 0], [0.33, 0, 1.48]]}, {"site": "O1", "mean": -2.51, "tensor": [[-2.03, 0, 0.42], [0, -3.28, 0], [0.8, 0, -2.21]]}, {"site": "O2", "mean": -2.4, "tensor": [[-1.97, 0, 0.42], [0, -2.53, 0], [0.02, 0, -2.7]]}]}, "structure": {"cell": {"a": 10.306, "b": 3.365, "c": 6.701, "beta": 115.17}, "sites": [["Bi", "4i", 0.2051, 0, 0.2265], ["Mg", "2c", 0, 0, 0.5], ["O", "4i", 0.1679, 0, 0.8056], ["O", "4i", 0.3779, 0, 0.5502]], "relaxed_in": "r²SCAN", "starting_structure": "a calculated one from the Materials Project"}, "ground_state": {"method": "r²SCAN", "program": "dft", "energy_above_hull_meV_per_atom": 49, "magnetic_order": "none"}, "notes_on_the_results": {"notes": ["The remaining notes are on the crystal's structure and ground state.", "The crystal's relaxation began in space group C2/m with 14 atoms in the primitive cell, and ended within 0.03 Å of a smaller cell in that group.", "Another structure of this formula, one built by analogy with a form of MgSb₂O₄, in space group P4_2/mbc, lies 39 meV per atom below the crystal.", "Without spin–orbit coupling, a wide gap in r²SCAN of an oxide of Bi is typically within about 10% of the measured edge of absorption."]}, "run_times": {"this_property": ["HSE06 single point (7 atoms, 30 k-points): 7 s on 16 vCPUs (AMD EPYC).", "HSE06 DFPT permittivity and Born charges with their ground state (7 atoms, 30 k-points): 3.1 min on 16 vCPUs (AMD EPYC).", "HSE06 DFPT permittivity and Born charges with their ground state (7 atoms, 108 k-points, 160-point k-mesh for the field's response in a reduced basis, 1,024-point k-mesh for the sum of the electric susceptibility, 48-point k-mesh for the exact exchange in that response): 18 min on 32 vCPUs (AMD EPYC).", "Together these used 10 vCPU-hours."]}}